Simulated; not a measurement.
{"formula": "Mg2TiIr5B2", "space_group": "P4/mbm", "property": "vacancy", "of": {"defect": "B vacancy", "charge": 0}, "method": {"name": "r²SCAN supercell, relaxed in a fixed cell", "program": "dft", "known_error": "In 25 pure metals the vacancy's energy was 0.3 eV from the measured one on average and up to 1.1 eV off; no alloy or metallic compound was checked, and of magnetic compounds only two oxides, whose O vacancies were 0.3 and 0.9 eV too high."}, "notes": ["It is in a supercell of 80 atoms that repeats every 11.1 Å.", "In the compound the chemical potential of B is at most its element's, and wherever it is lower, the vacancy costs less by as much.", "The values leave out spin–orbit coupling."], "caution": "Some of these results are doubtful; see the notes after them.", "values": {"formation_energy_with_its_atom_put_in_its_element_eV": 1.77, "the_same_with_no_atom_moved_eV": 2.01, "element_as": "α-rhombohedral B (space group R-3m)", "change_of_net_moment_muB": 0.0}, "structure": {"cell": {"a": 9.458, "c": 2.947}, "sites": [["Mg", "4g", 0.1771, 0.6771, 0], ["Ti", "2a", 0, 0, 0], ["Ir", "2c", 0, 0.5, 0.5], ["Ir", "8j", 0.071, 0.2164, 0.5], ["B", "4g", 0.3763, 0.8763, 0]], "relaxed_in": "r²SCAN", "starting_structure": "a calculated one from the Materials Project"}, "ground_state": {"method": "r²SCAN", "program": "dft", "energy_above_hull_meV_per_atom": 8, "magnetic_order": "none"}, "notes_on_the_results": {"notes": ["The energy with no atom moved is rough, since it adds the gain by relaxing as found on the relaxation's coarser k-points.", "Relaxing moves the nearest atoms: 6 Ir by 0.01 Å outwards.", "The final run's finer k-points lowered the vacancy's energy by 0.09 eV, which is included. A learned potential (PET-OMat) gave DFT its first guess, and found no other low minimum by pushing the atoms around this vacancy."]}, "run_times": {"this_property": ["The learned potential PET-OMat, relaxations of a supercell with a vacancy (79 atoms, 1 defect position): 29 s on 16 vCPUs (Intel Xeon).", "r²SCAN relaxation in a fixed cell, 2 runs (3×3×3 k-mesh, 4 steps): 55 s (80 atoms) and 65 s (79 atoms) on 16 vCPUs (AMD EPYC).", "r²SCAN single point, 5 runs: from 16 s (20 atoms, 576 k-points) to 2.5 min (79 atoms, 144 k-points) on 16 vCPUs (AMD EPYC), summing to 7.3 min.", "r²SCAN single point (20 atoms, 108 k-points): 20 s on 4 vCPUs (AMD EPYC).", "Together these used 2.6 vCPU-hours.", "Its runs, timed or not, include those on the perfect crystal, but not any shared ones behind its element's energy."]}}